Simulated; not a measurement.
{"formula": "Pd2Te3", "space_group": "Cmcm", "property": "effective masses", "method": {"name": "r²SCAN+rVV10 without spin–orbit coupling or phonons, as the bare bands' conductivity masses, averaged over each edge's carriers at 300 K", "program": "The DFT code and BoltzTraP2 26.3.1", "known_error": "In our tests against HSE06 with spin–orbit coupling, r²SCAN's mean masses were 8% off for the electrons of 12 semiconductors and 13% off for the holes of nine, which were mostly too light."}, "notes": ["The layers lie in the ac plane.", "A carrier's mass is the harmonic mean over directions.", "The distance to the next band is the least at one k-point, among the states within 0.1 eV of the edge.", "Spin–orbit coupling on its heavy atoms can change the masses markedly.", "Coordinates of k are in the reciprocal axes of the conventional cell.", "The remaining notes are on the crystal's structure and ground state.", "Without spin–orbit coupling, a narrow gap in r²SCAN+rVV10 of a compound of Sb, Te, Hg or Tl can be too wide as well as too narrow."], "caution": "The crystal's structure or ground state is in some doubt; see the notes after the results.", "values": {"electron_mass_mₑ": 0.45, "electron_masses_by_direction_mₑ": {"along b": 0.31, "along c": 0.55, "along a": 0.65}, "electron_mass_within_layers_mₑ": 0.59, "electron_density_of_states_mass_mₑ": 0.49, "effective_density_of_conduction_states_at_300_K_per_cm3": 8.5e+18, "conduction_bottom_at": "zone-boundary point k = (0, 1, 0)", "distance_to_the_next_conduction_band_eV": 1.18, "hole_mass_mₑ": 0.85, "hole_masses_by_direction_mₑ": {"along c": 0.5, "along b": 0.97, "along a": 2.0}, "hole_mass_within_layers_mₑ": 0.81, "hole_density_of_states_mass_mₑ": 1.6, "effective_density_of_valence_states_at_300_K_per_cm3": 5e+19, "valence_top_at": "near k = (0, 0, 0.45)", "distance_to_the_next_valence_band_eV": 0.0}, "structure": {"cell": {"a": 6.662, "b": 14.111, "c": 5.953}, "sites": [["Pd", "8d", 0.25, 0.25, 0], ["Te", "4c", 0, 0.1466, 0.25], ["Te", "8g", 0.207, 0.4009, 0.25]], "relaxed_in": "r²SCAN+rVV10", "starting_structure": "a calculated one from the Open Quantum Materials Database"}, "ground_state": {"method": "r²SCAN+rVV10", "program": "dft", "energy_above_hull_meV_per_atom": 89, "magnetic_order": "none"}, "notes_on_the_results": {"notes": ["The remaining notes are on the crystal's structure and ground state.", "Another structure of this formula, one from OQMD in space group P-3m1, lies 77 meV per atom below the crystal."]}, "run_times": {"this_property": ["r²SCAN+rVV10 single point with band energies, 6 runs (10 atoms, 96 k-points): from 9 s (bands at 42 k-points) to 29 s (bands at 320 k-points) on 16 vCPUs (Intel Xeon), summing to 1.9 min.", "r²SCAN+rVV10 single point with band energies (10 atoms, 96 k-points, bands at 1 k-point): 22 s on 4 vCPUs (Intel Xeon).", "BoltzTraP2, band interpolation and Boltzmann transport (10 atoms, 5 bands, 766 irreducible k-points): 23 s on 4 vCPUs (Intel Xeon).", "Together these used 33 vCPU-minutes."]}}